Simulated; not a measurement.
{"formula": "Rb3Ac2BiS6", "space_group": "C2/m", "property": "point defect", "of": {"defect": "Bi vacancy"}, "method": {"name": "HSE06 supercell at one k-point, with the atoms held where r²SCAN+rVV10 left them after a search in PBEsol, and corrected for its size", "program": "VASP 6.6.1, with our DFT code for the band gap and the permittivities, and pydefect 0.10.1 for the correction", "known_error": "This sort of defect wasn't checked systematically, but donors' levels deeper than 0.1 eV were 0.3 eV from measured ones on average, and anion vacancies' 0.5 eV; it binds localised holes less deeply than our study in r²SCAN, by up to 2 eV in the widest gaps."}, "notes": ["Charges from +3 to −3 were calculated, in a supercell of 48 atoms whose images lie 11.8 Å apart. There, at one mean-value k-point, away from Γ, VASP relaxed 48 defect structures with PBEsol, and then, with r²SCAN+rVV10, the best at each charge that the defect held. A relaxation stops, often at its first step in the second functional, once it is predicted to gain under 4 meV more in the first or 8 meV in the second, and that gain is counted. One that runs out of steps may have up to 50 meV left. The size correction (after Kumagai and Oba) uses a static permittivity of 9 to 22 by axis.", "The remaining notes are on the crystal's structure and ground state.", "Without spin–orbit coupling, the gap in r²SCAN+rVV10 of a compound of Pb, Bi or Po can be far wider than the real one, as it is in PbTe and Bi₂Te₃.", "With spin–orbit coupling a gap in r²SCAN+rVV10 is usually too narrow, so it needn't be nearer the real one than the gap without."], "caution": "Some of these results are doubtful; see the notes after them.", "structure": {"cell": {"a": 7.508, "b": 13.004, "c": 8.04, "beta": 108.14}, "sites": [["Rb", "2a", 0, 0, 0], ["Rb", "4g", 0, 0.3337, 0], ["Bi", "2d", 0, 0.5, 0.5], ["Ac", "4h", 0, 0.1667, 0.5], ["S", "4i", 0.2467, 0, 0.7055], ["S", "8j", 0.2295, 0.3391, 0.7059]], "relaxed_in": "r²SCAN+rVV10", "starting_structure": "a calculated one from the Alexandria database"}, "values": {"stable_charges": null, "transition_levels": null}, "ground_state": {"method": "r²SCAN+rVV10", "program": "our DFT code", "energy_above_hull_meV_per_atom": 3, "magnetic_order": "none"}, "notes_on_the_results": {"notes": ["VASP then ran HSE06 on eight of the defect's structures and on the perfect cell, with the atoms held. Those are the states that were stable in r²SCAN or might become so, and the hybrid hasn't tested any other charge. The valence-band top is the perfect cell's highest level, moved by r²SCAN's step from its k-point to the true top, and the gap of 3.8 eV is HSE06's by our DFT code. These values leave out spin–orbit coupling, which narrows the ground state's gap by 0.53 eV.", "Its levels in HSE06 aren't settled, since not every run finished soundly.", "Counting from the valence-band top, the study from r²SCAN+rVV10's energies, in the same gap, has (+3/+1) at 0.56 eV; (+1/−2) at 1.09 eV; (−2/−3) at 1.41 eV. That study's energy at a charge of −2 isn't plain r²SCAN's, whose self-interaction tends to spread a carrier. The trapped hole's energy is taken from its orbital, as calculated in the same structure without that carrier.", "These further numbers aren't settled. By HSE06's own states, at +3, +2, +1, 0, −1, −2 and −3, (+3/+1) lies 0.62 eV above the valence-band top, the metastable (−2/−3) lies 0.82 eV above the valence-band top, (+1/−1) lies 1.27 eV above the valence-band top and (−1/−3) lies 1.28 eV above the valence-band top."]}, "run_times": {"this_property": ["Our DFT code, r²SCAN single point, 2 runs (12 atoms): 9 s (3×3×3 k-mesh) and 23 s (5×5×5 k-mesh) on 4 vCPUs (AMD EPYC).", "Our DFT code, r²SCAN single point with band energies, 3 runs (12 atoms, 3×3×3 k-mesh): from 13 s (bands at 75 k-points) to 14 s (bands at 78 k-points) on 16 vCPUs (AMD EPYC), summing to 40 s.", "Our DFT code, r²SCAN single point with band energies (12 atoms, 63 k-points, bands at 4 k-points): 28 s on 4 vCPUs (AMD EPYC).", "Our DFT code, HSE06 single point with band energies (12 atoms, 18 k-points, bands at 6 k-points): 3.9 min on 16 vCPUs (AMD EPYC).", "Our DFT code, r²SCAN DFPT Γ-point phonons, permittivity and Born charges with their ground state (12 atoms, 3×3×3 k-mesh, 4×4×4 k-mesh for the field's response in a reduced basis, 384-point k-mesh for the sum of the electric susceptibility): 3.8 min on 16 vCPUs (AMD EPYC).", "pydefect, finite-size charge corrections, 66 runs: 1 to 4 s each on 4 vCPUs (AMD EPYC), summing to 2.5 min.", "Its runs, timed or not, include those on the perfect crystal, and the semilocal search for the defect's structures."]}}